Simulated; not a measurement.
{"formula": "SrPtZnGa2", "space_group": "I-4m2", "property": "optical response and colour of a metal", "method": {"name": "r²SCAN", "program": "dft", "known_error": "In our tests on 21 metals, its reflectance near 633 nm missed the measured one by 4 percentage points in the median, but by 19 to 28 in copper, TiN and AuAl₂, and in an earlier test by 38 in VN."}, "notes": ["The spectrum is that of independent particles, without local fields or spin–orbit coupling. The free electrons' damping isn't calculated, but taken as 0.1 eV. The transitions between bands are smeared by 0.1 eV, and their lifetimes, which would smooth peaks and dips, are left out.", "A reflectance is a flat surface's at normal incidence, and the colour is that of its mirror reflection in daylight. They and ε are means over polarisations. The film is free-standing and has that mean ε, and the sunlight is AM1.5G. The sphere is far smaller than the wavelength, and a value for a range is a mean over photon energy.", "The lowest plasmon is taken as the first energy at which ε₁ rises through zero with an ε₂ under 2, or under 5 if that zero is sharp. The strongest peak of energy loss can lie far higher. Over 8 eV ε₁ often grazes zero, so the plasmon can be many eV wide, and another zero could have counted. Its energy hasn't been tested against measurement."], "structure": {"cell": {"a": 4.358, "c": 10.542}, "sites": [["Sr", "2a", 0, 0, 0], ["Pt", "2c", 0, 0.5, 0.25], ["Zn", "2d", 0, 0.5, 0.75], ["Ga", "4e", 0, 0, 0.3738]], "relaxed_in": "r²SCAN", "starting_structure": "a calculated one from the Alexandria database"}, "values": {"unscreened_plasma_energy_of_free_electrons_eV": 5.86, "least_unscreened_plasma_energy_over_polarisations_eV": 5.54, "polarisation_of_plasmon_and_onset": "none, as they are those of the mean ε", "lowest_plasmon_eV": 12.77, "interband_onset_eV": null, "reflectance_percent": {"450 nm": 46, "550 nm": 57, "633 nm": 65, "650 nm": 66}, "permittivity_at_633_nm": {"ε1": -9.2, "ε2": 11}, "interband_ε2": {"0.5 eV": 66, "0.75 eV": 39, "1 eV": 20, "1.25 eV": 14, "1.5 eV": 14, "2 eV": 9.9, "3 eV": 7.0, "5 eV": 5.9}, "plasmonic_quality_−ε1/ε2_at_633_nm": 0.84, "colour_CIELAB": {"L*": 80, "a*": 5, "b*": 12, "C*": 13}, "sunlight_absorbed_by_an_opaque_piece_percent": 34, "daylight_through_a_10_nm_film_percent": 43, "width_of_hyperbolic_range_eV": 0.0, "absorption_of_a_small_sphere_in_water_um2_per_um3": {"400 to 700 nm": 29, "700 to 1350 nm": 5.5}, "mean_interband_ε2_from_800_to_2500_nm": 28}, "ground_state": {"method": "r²SCAN", "program": "dft", "energy_above_hull_meV_per_atom": 70, "magnetic_order": "none"}, "notes_on_the_results": {"notes": ["The free electrons' plasma energy is 5.86 eV (6.0 across c and 5.5 along c). The mean ε₁ first rises through zero at 3.33 eV, but with an ε₂ of 7.4 that is too damped to count as a plasmon. The lowest zero that is sharp, or has little loss, is the plasmon at 12.77 eV.", "The mean ε₂ of the transitions between bands is already over 1 at 0.3 eV, the lowest energy that is looked at, so no onset is given. A clear window, in which it stays under 1 just above the plasmon, is looked for only where the plasmon lies under 5 eV.", "At 633 nm, depending on the polarisation, it reflects 67% across c and 62% along c, a contrast of 5 points.", "The absorption of a small sphere of it in water has no strong, clear peak between 0.5 and 5 eV, but rises to 75 μm² per μm³ by 5 eV. The sphere's plasmon needs ε₁ near −3.5 and a small ε₂.", "From 2.95 eV to 4.31 eV, ε₁ is negative for one polarisation and positive for another. But to count as hyperbolic it has to be larger in size than ε₂ in both, and no such range is 0.05 eV wide. Within that stretch it comes nearest at 3.07 eV, where ε is −2.5 + 8.2i across c and 1.4 + 4.5i along c."]}, "run_times": {"this_property": ["r²SCAN single point with independent-particle optics (5 atoms, 576 k-points, 75 bands, k·p interpolation between the k-points): 43 s on 4 vCPUs (AMD EPYC)."]}}